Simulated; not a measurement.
{"formula": "Fe6Ni5Rh", "space_group": "Cmmm", "property": "Bader charges", "method": {"name": "r²SCAN, with Bader's analysis of the density", "program": "our DFT code", "known_error": "In our tests on over 100 crystals, our DFT code's and VASP's mean charges of an element differed by 0.01 e in the median, and by about 0.3 e at most, in perchlorates, where our DFT code's match a calculation with all the electrons."}, "notes": ["Sites are numbered by element in the order of the structure's list, and are given only where an element's atoms differ by 0.05 e or more.", "A Bader charge is not an oxidation state: in a salt it's usually smaller, and in an alloy it also counts how the atoms share the space.", "Our own script averages the atoms' charges, and gives any maximum of the density on a bond between two like atoms of a non-metal or metalloid to those atoms.", "Electrons between the atoms, as in an electride, count as an atom's unless the density has a maximum there.", "The remaining notes are on the crystal's structure and ground state.", "r²SCAN puts the magnetic metals Cr, Fe and Co too low in energy beside many of their compounds, so one that has been made can seem unstable, most of all where that element is among its competing phases.", "r²SCAN can give a metal moments that are too large, or that the real one lacks, and can choose the wrong order."], "structure": {"cell": {"a": 3.611, "b": 10.838, "c": 7.071}, "sites": [["Fe", "4k", 0, 0, 0.243], ["Fe", "8n", 0, 0.3309, 0.2465], ["Ni", "2b", 0.5, 0, 0], ["Ni", "4i", 0, 0.1667, 0], ["Ni", "4j", 0, 0.1708, 0.5], ["Rh", "2c", 0.5, 0, 0.5]], "relaxed_in": "r²SCAN", "starting_structure": "a calculated one from the Alexandria database"}, "values": {"mean_charges_e": {"Fe": 0.37, "Ni": -0.3, "Rh": -0.72}, "charges_of_unlike_sites_e": {"Ni1": -0.32, "Ni2": -0.34, "Ni3": -0.24}, "mean_basin_volumes_Å3": {"Fe": 10.7, "Ni": 11.7, "Rh": 15.7}}, "ground_state": {"method": "r²SCAN", "program": "our DFT code", "energy_above_hull_meV_per_atom": 35, "magnetic_order": "ferromagnetic"}, "run_times": {"this_property": ["Our DFT code, r²SCAN single point with Bader charges (12 atoms, 750 k-points, spin-polarised): 77 s on 16 vCPUs (AMD EPYC)."]}}